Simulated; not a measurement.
{"formula": "Zn2PN3", "space_group": "Cmc2_1", "property": "lattice thermal conductivity", "of": {"temperature_K": 600}, "method": {"name": "the phonons' Boltzmann equation with three-phonon, four-phonon and isotope scattering, and wave-like tunnelling between branches, on forces from r²SCAN", "program": "The DFT code, phono3py 4.13 and FourPhonon 1.3, with our own scripts for the force constants", "known_error": "In our test of r²SCAN near 300 K on 44 crystals that are bonded in three dimensions, it lay typically 13% above single crystals' measured values and 50% above polycrystals', and one in ten was off by a factor of 2."}, "notes": ["The crystal is taken as perfectly ordered, and any mixing of its elements on one kind of site, as in a solid solution, would usually lower the conductivity, and greatly if their masses differ widely.", "The conductivity is a mean over directions, for the perfect lattice as it is at 0 K, whether or not that survives to this temperature.", "The force constants were fitted to the forces in 118 randomly displaced supercells, with Born charges found by perturbation theory with r²SCAN.", "The strongest bonds set the cubic forces' share, which says little of a loosely held atom.", "The carriers' medians are weighted by the heat that each mode carries, and that of the free path needn't be the product of the other two. These medians follow whichever modes still carry the heat, so more scattering can raise them.", "Branches are counted from the lowest at each wavevector.", "The phonons' mesh has 810 wavevectors, and a listed mode's share of the heat is that of all its equivalent wavevectors together. The modes nearest Γ also stand for the longer waves that the mesh misses, so their shares, and those of the lowest frequencies, depend on the mesh.", "Tunnelling between branches is in the conductivity, and is left out of the shares of the heat and of the medians. Tunnelling isn't calculated again for any figure in grains, with one isotope or without four-phonon scattering.", "The grains' walls are taken to scatter every phonon.", "Wavevectors q are in the reciprocal axes of the conventional cell.", "The remaining notes are on the crystal's structure and ground state.", "The gap in r²SCAN is typically 20 to 30% too narrow, by our tests."], "values": {"conductivity_W_per_m_K": 13, "conductivity_by_axis_W_per_m_K": {"a": 13, "b": 12, "c": 15}, "isotopically_pure_conductivity_W_per_m_K": 13, "conductivity_in_100_nm_grains_W_per_m_K": 6.2, "lattice_thermal_diffusivity_mm2_per_s": 3.7, "isochoric_heat_capacity_MJ_per_m3_K": 3.49, "heat_carriers": {"median_free_path_nm": 120, "median_speed_km_per_s": 4.0, "median_lifetime_ps": 25, "percent_of_heat_capacity_that_carries_half_the_heat": 0.34}, "frequency_below_which_heat_is_carried_cm-1": {"50%": 72, "90%": 132}, "percent_of_heat_by_frequency_cm-1": {"0 to 75": 53, "75 to 100": 24, "100 to 125": 11, "125 to 150": 4, "150 to 175": 1, "175 to 200": 1, "200 to 225": 1, "over 225": 5}, "percent_of_heat_by_branch": {"1": 31, "2": 30, "3": 29, "4": 1, "5": 1, "6": 1, "7 to 36": 8}, "modes_that_carry_the_most_heat": [{"branch": 3, "at": "q = (1/5, 0, 0)", "equivalent_wavevectors": 2, "frequency_cm-1": 57, "speed_km_per_s": 7.8, "lifetime_ps": 58, "percent_of_heat": 4.3}, {"branch": 3, "at": "q = (0, 0, 1/9)", "equivalent_wavevectors": 2, "frequency_cm-1": 64, "speed_km_per_s": 8.1, "lifetime_ps": 45, "percent_of_heat": 3.8}, {"branch": 3, "at": "q = (1/5, 1/9, 1/9)", "equivalent_wavevectors": 8, "frequency_cm-1": 94, "speed_km_per_s": 7.0, "lifetime_ps": 18, "percent_of_heat": 3.2}, {"branch": 3, "at": "q = (1/5, 0, 1/9)", "equivalent_wavevectors": 4, "frequency_cm-1": 78, "speed_km_per_s": 7.2, "lifetime_ps": 30, "percent_of_heat": 3.2}, {"branch": 3, "at": "q = (1/5, 1/9, 0)", "equivalent_wavevectors": 4, "frequency_cm-1": 76, "speed_km_per_s": 7.4, "lifetime_ps": 26, "percent_of_heat": 2.9}, {"branch": 3, "at": "q = (0, 1/9, 1/9)", "equivalent_wavevectors": 4, "frequency_cm-1": 79, "speed_km_per_s": 7.3, "lifetime_ps": 25, "percent_of_heat": 2.8}, {"branch": 2, "at": "q = (1/5, 1/9, 1/9)", "equivalent_wavevectors": 8, "frequency_cm-1": 55, "speed_km_per_s": 4.2, "lifetime_ps": 39, "percent_of_heat": 2.5}, {"branch": 1, "at": "q = (1/5, 1/9, 1/9)", "equivalent_wavevectors": 8, "frequency_cm-1": 52, "speed_km_per_s": 4.0, "lifetime_ps": 41, "percent_of_heat": 2.4}], "heat_capacity_weighted_anharmonic_linewidth_percent_of_frequency": 2.4, "cubic_forces_at_classical_thermal_displacements_percent_of_harmonic": 19, "four_phonon_percent_of_heat_carrying_phonons_scattering": 10, "tunnelling_percent_of_conductivity": 3}, "structure": {"cell": {"a": 9.329, "b": 5.448, "c": 4.931}, "sites": [["Zn", "8b", 0.1649, 0.1593, 0], ["P", "4a", 0, 0.3401, 0.4871], ["N", "4a", 0, 0.3811, 0.8335], ["N", "8b", 0.1445, 0.1958, 0.4043]], "relaxed_in": "r²SCAN", "starting_structure": "a calculated one from the Materials Project"}, "ground_state": {"method": "r²SCAN", "program": "dft", "energy_above_hull_meV_per_atom": 0, "magnetic_order": "none"}, "notes_on_the_results": {"notes": ["The conductivity would be 12% higher without four-phonon scattering, and unchanged in the relaxation-time approximation.", "Our own correction for the longest sound waves, which phono3py's mesh samples poorly, gives 18% of the conductivity.", "A separate calculation of its harmonic spectrum, by frozen waves, found no imaginary mode at its own wavevectors."]}, "run_times": {"this_property": ["Drawing of randomly displaced supercells: 1 s on 4 vCPUs (AMD EPYC).", "r²SCAN single point, 60 runs: from 6 s (48 atoms, 12 k-points) to 47 s (60 atoms, 16 k-points) on 16 vCPUs, summing to 16 min.", "r²SCAN single point, 62 runs: from 8 s (36 atoms, 2×2×2 k-mesh) to 52 s (60 atoms, 6 k-points) on 4 vCPUs, summing to 24 min.", "r²SCAN DFPT permittivity and Born charges with their ground state (12 atoms, 72 k-points, 288-point k-mesh for the field's response in a reduced basis): 40 s on 16 vCPUs (AMD EPYC).", "phono3py and FourPhonon, phonon Boltzmann transport with three-phonon scattering and randomly sampled four-phonon processes, after a fit of force constants to given forces (12 atoms, 810 three-phonon q-points): 3.9 min on 16 vCPUs (AMD EPYC).", "Together these used 7.0 vCPU-hours."]}}